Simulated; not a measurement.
{"formula": "La4Ge2C", "space_group": "Cmce", "property": "Bader charges", "method": {"name": "r²SCAN, with Bader's analysis of the density", "program": "our DFT code", "known_error": "In our tests on over 100 crystals, our DFT code's and VASP's mean charges of an element differed by 0.01 e in the median, and by about 0.3 e at most, in perchlorates, where our DFT code's match a calculation with all the electrons."}, "notes": ["A Bader charge is not an oxidation state: in a salt it's usually smaller, and in an alloy it also counts how the atoms share the space.", "Our own script averages the atoms' charges, and gives any maximum of the density on a bond between two like atoms of a non-metal or metalloid to those atoms.", "Electrons between the atoms, as in an electride, count as an atom's unless the density has a maximum there."], "caution": "The crystal's structure or ground state is in some doubt; see the notes after the results.", "values": {"mean_charges_e": {"La": 1.47, "Ge": -1.96, "C": -1.96}, "mean_basin_volumes_Å3": {"La": 25.2, "Ge": 41.9, "C": 18.0}}, "structure": {"cell": {"a": 6.975, "b": 15.509, "c": 7.497}, "sites": [["La", "8e", 0.25, 0.0241, 0.25], ["La", "8f", 0, 0.1718, 0.9295], ["Ge", "8f", 0, 0.135, 0.5351], ["C", "4a", 0, 0, 0]], "relaxed_in": "r²SCAN", "starting_structure": "a calculated one from the Alexandria database"}, "ground_state": {"method": "r²SCAN", "program": "our DFT code", "energy_above_hull_meV_per_atom": 91, "magnetic_order": "none"}, "notes_on_the_results": {"notes": ["The remaining notes are on the crystal's structure and ground state.", "The ground state's bands, in r²SCAN, touch or overlap only slightly, and that functional can close a real gap."]}, "run_times": {"this_property": ["Our DFT code, r²SCAN single point with Bader charges (14 atoms, 240 k-points): 35 s on 16 vCPUs (Intel Xeon)."]}}